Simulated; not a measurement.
{"formula": "YI2F", "space_group": "Immm", "property": "band gap", "method": {"name": "HSE06, without phonons or spin–orbit coupling, but for the values that name the coupling", "program": "dft", "known_error": "In our tests on 150 semiconductors to which it gave 1 to 4 eV, HSE06 missed the measured gap by 0.3 eV on average, and was up to about 1 eV too narrow in ionic ones."}, "notes": ["HSE06's band edges were sought on its k-mesh, at points where the ground state's bands lie at or near their edges, and where its own levels pointed to a narrower gap. So a place that symmetry doesn't fix is usually taken from those bands, and is only rough.", "The change that spin–orbit coupling makes to the gap is from HSE06 made self-consistent with it.", "In our tests on 16 gaps under 4 eV, HSE06 with the coupling was 0.2 eV narrower than measured on average, and it can be 1 eV narrower in an ionic crystal.", "Coordinates of k are in the reciprocal axes of the conventional cell."], "structure": {"cell": {"a": 4.318, "b": 4.319, "c": 14.493}, "sites": [["Y", "2a", 0, 0, 0], ["I", "4j", 0.5, 0, 0.1472], ["F", "2d", 0.5, 0, 0.5]], "relaxed_in": "r²SCAN+rVV10", "starting_structure": "a calculated one from the Alexandria database"}, "values": {"band_gap_eV": 3.33, "gap_type": "indirect", "valence_top_at": "near k = (0.41, 0, 1)", "conduction_bottom_at": "zone-boundary point k = (0, 0, 1)", "least_direct_gap_eV": 3.54, "least_direct_gap_at": "zone-boundary point k = (0, 0, 1)", "band_gap_with_spin_orbit_eV": 3.2, "least_direct_gap_with_spin_orbit_eV": 3.44}, "ground_state": {"method": "r²SCAN+rVV10", "program": "dft", "energy_above_hull_meV_per_atom": 46, "band_gap_eV": 2.72, "band_gap_with_spin_orbit_eV": 2.61, "magnetic_order": "none"}, "run_times": {"this_property": ["HSE06 single point with band energies, 2 runs (4 atoms): 6 s (64 k-points, bands at 3 k-points) and 7 s (32 k-points, bands at 1 k-point) on 16 vCPUs (Intel Xeon).", "HSE06+SOC single point with band energies (4 atoms, 32 k-points, bands at 1 k-point): 43 s on 16 vCPUs (Intel Xeon).", "Together these used 15 vCPU-minutes."]}}